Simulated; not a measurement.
{"formula": "CrZn2Ga", "space_group": "P4/mmm", "property": "relaxed structure and formation energy", "method": {"name": "r²SCAN", "program": "dft", "known_error": "On magnetic metals in our tests, it missed measured formation enthalpies by 0.08 eV per atom and volumes by 2% on average. Its competing phases and elements may have used any of our builds. Put on one zero, their energies agreed within 0.13 meV per atom in nine of ten, but about one magnetic run in fifty ended in another state."}, "notes": ["A learned potential took the relaxation's first steps, and DFT finished it. No distortion of lower symmetry was looked for, except any that an order of spins or orbitals brings, so the crystal may be unstable against one.", "The hull is built from a list of measured and predicted phases of these elements, in the same method. Most of those were relaxed by a learned potential and then loosely by DFT, which in a few left the potential's cell as it was.", "In our tests the cohesive energies of 22 transition metals missed by 0.4 eV per atom on average, and a compound carries its elements' errors in proportion.", "The states at the Fermi level are averaged over about 0.1 eV.", "Our list of phases has no other structure of this formula, so none was compared.", "r²SCAN puts the magnetic metals Cr, Fe and Co too low in energy beside many of their compounds, so one that has been made can seem unstable, most of all where that element is among its competing phases. In our tests, the formation energies of CoSb, Co₂P, Zr₂Co, HfCo₂, FeGe, FeSi and Cr₃Si lay about 0.1 to 0.2 eV per atom above measured ones, but those of Pt's alloys with Cr or Fe (CrPt₃, FePt, FePt₃ and Fe₃Pt) lay about as far below.", "r²SCAN can give a metal moments that are too large, or that the real one lacks, and can choose the wrong order."], "caution": "Some of these results are doubtful; see the notes after them.", "values": {"formation_energy_eV_per_atom": -0.06, "energy_above_hull_meV_per_atom": 37, "cohesive_energy_eV_per_atom": 2.38, "band_gap_eV": 0.0, "states_at_fermi_level_per_eV_per_atom": 0.28, "unenhanced_sommerfeld_coefficient_mJ_per_K2_per_mol_of_atoms": 0.65, "density_g_per_cm3": 7.32, "volume_Å3_per_atom": 14.31, "magnetic_order": "antiferromagnetic", "kind_of_order_is_decided_in_this_method": true, "net_moment_μB_per_formula_unit": 0.0, "dimensions_of_bonding": 3, "is_polar": false, "nearest_neighbours_Å": {"Cr–Ga": 2.71, "Zn–Zn": 2.71}, "neighbours": {"Cr": "4 Ga at 2.71 Å and 8 Zn at 2.74 Å [cuboctahedron]", "Zn": "4 Zn at 2.71 Å, 4 Cr at 2.74 Å and 4 Ga at 2.74 Å [cuboctahedron]", "Ga": "4 Cr at 2.71 Å and 8 Zn at 2.74 Å [cuboctahedron]"}, "shortest_distances_of_other_pairs_Å": {"Cr–Cr": 3.83, "Ga–Ga": 3.83}, "lowest_mixture_of_other_formulas": [{"formula": "CrZn2", "space_group": "P6_3/mmc", "share_of_atoms": 0.562, "formation_energy_eV_per_atom": -0.114, "structure_is_by_analogy": true}, {"formula": "CrGa4", "space_group": "Im-3m", "share_of_atoms": 0.312, "formation_energy_eV_per_atom": -0.105, "structure_is_from": "the Materials Project"}, {"formula": "Zn", "share_of_atoms": 0.125}], "energy_above_that_mixture_meV_per_atom": 37}, "structure": {"cell": {"a": 3.828, "c": 3.908}, "sites": [["Cr", "1a", 0, 0, 0], ["Zn", "2e", 0, 0.5, 0.5], ["Ga", "1c", 0.5, 0.5, 0]], "relaxed_in": "r²SCAN", "before_relaxation": {"source": "a calculated one from the Alexandria database", "space_group": "P4/mmm", "cell": {"a": 3.791, "c": 3.958}, "sites": [["Cr", "1a", 0, 0, 0], ["Zn", "2e", 0, 0.5, 0.5], ["Ga", "1c", 0.5, 0.5, 0]]}}, "notes_on_the_results": {"notes": ["The formation energy is relative to antiferromagnetic bcc Cr, hcp Zn and α-Ga.", "In its magnetic order, a distortion strains the crystal by up to 0.3%, which is averaged out in the structure that is given.", "Its electrons could fill whole bands, but these overlap the next by at least 1.35 eV."]}, "run_times": {"relaxation_and_ground_state": ["The learned potential PET-OMat, first guess at the structure, which DFT may not use (4 atoms): 11 s on 4 vCPUs (AMD EPYC).", "r²SCAN single point, 10 runs (spin-polarised): from 6 s (4 atoms, 150 k-points) to 14 s (8 atoms, 384 k-points, light settings) on 4 vCPUs (AMD EPYC), summing to 87 s.", "r²SCAN single point, 2 runs (spin-polarised): 8 s (16 atoms, 192 k-points, light settings) and 10 s (8 atoms, 800 k-points) on 16 vCPUs (AMD EPYC).", "r²SCAN relaxation (4 atoms, 686 k-points, spin-polarised, 6 steps): 14 s on 4 vCPUs (AMD EPYC).", "r²SCAN relaxation, 4 runs (spin-polarised): from 8 s (8 atoms, 350 k-points, 5 steps) to 14 s (4 atoms, 3,564 k-points, 7 steps) on 16 vCPUs (AMD EPYC), summing to 41 s.", "r²SCAN single point with band energies (8 atoms, 800 k-points, bands at 283 k-points, spin-polarised): 14 s on 16 vCPUs (AMD EPYC).", "Together these used 27 vCPU-minutes."]}}